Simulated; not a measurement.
{"formula": "CsPb2PuO6", "space_group": "R3", "property": "Bader charges", "method": {"name": "r²SCAN+U (U = 1 eV on Pu), with Bader's analysis of the density", "program": "our DFT code", "known_error": "In our tests on over 100 crystals, our DFT code's and VASP's mean charges of an element differed by 0.01 e in the median, and by about 0.3 e at most, in perchlorates, where our DFT code's match a calculation with all the electrons."}, "notes": ["A Bader charge is not an oxidation state: in a salt it's usually smaller, and in an alloy it also counts how the atoms share the space.", "Our own script averages the atoms' charges, and gives any maximum of the density on a bond between two like atoms of a non-metal or metalloid to those atoms.", "The values leave out spin–orbit coupling.", "The remaining notes are on the crystal's structure and ground state.", "With spin–orbit coupling a gap in r²SCAN+U is usually too narrow, so it needn't be nearer the real one than the gap without.", "r²SCAN+U can choose the wrong magnetic order, or give one to a crystal that really has none."], "caution": "The crystal's structure or ground state is in some doubt; see the notes after the results.", "structure": {"cell": {"a": 6.123, "c": 18.517}, "sites": [["Cs", "3a", 0, 0, 0], ["Pb", "3a", 0, 0, 0.2176], ["Pb", "3a", 0, 0, 0.766], ["Pu", "3a", 0, 0, 0.5575], ["O", "9b", 0.0213, 0.4568, 0.1649], ["O", "9b", 0.1445, 0.7838, 0.2871]], "relaxed_in": "r²SCAN+U (U = 1 eV on Pu)", "starting_structure": "a calculated one from the Alexandria database"}, "values": {"mean_charges_e": {"Cs": 0.87, "Pb": 1.39, "Pu": 2.74, "O": -1.06}, "mean_basin_volumes_Å3": {"Cs": 35.8, "Pb": 24.8, "Pu": 13.0, "O": 16.3}}, "ground_state": {"method": "r²SCAN+U", "program": "our DFT code", "energy_above_hull_meV_per_atom": 157, "magnetic_order": "antiferromagnetic"}, "notes_on_the_results": {"notes": ["The remaining notes are on the crystal's structure and ground state.", "The ground state's moments on plutonium are the spins alone, without the orbital moments that spin–orbit coupling brings. The real moments on plutonium, and their order, may be quite different, or they may vanish."]}, "run_times": {"this_property": ["Our DFT code, r²SCAN+U single point with Bader charges (20 atoms, 100 k-points, spin-polarised): 3.0 min on 16 vCPUs (Intel Xeon)."]}}